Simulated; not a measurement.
{"formula": "Ti3Pd3Ge2Si", "space_group": "P-62m", "property": "band gap", "method": {"name": "HSE06, without phonons or spin–orbit coupling", "program": "dft", "known_error": "In our tests HSE06 closed several narrow gaps, of up to 0.3 eV, and an optical one of 0.75 eV. A zero can also be false where the real crystal has a lower symmetry."}, "structure": {"cell": {"a": 6.564, "c": 3.67}, "sites": [["Ti", "3f", 0.4099, 0, 0], ["Pd", "3g", 0.7481, 0, 0.5], ["Ge", "2d", "1/3", "2/3", 0.5], ["Si", "1a", 0, 0, 0]], "relaxed_in": "r²SCAN", "starting_structure": "a calculated one from the Open Quantum Materials Database"}, "values": {"band_gap_eV": 0.0}, "ground_state": {"method": "r²SCAN", "program": "dft", "energy_above_hull_meV_per_atom": 21, "band_gap_eV": 0.0, "magnetic_order": "none"}, "notes_on_the_results": {"notes": ["The valence and conduction bands overlap, by at least 0.42 eV."]}, "run_times": {"this_property": ["HSE06 single point with band energies (9 atoms, 128 k-points, bands at 7 k-points): 41 s on 16 vCPUs (AMD EPYC)."]}}